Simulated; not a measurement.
{"material": "amorphous Al₂Mg₂O₅ on Ge", "family": "amorphous insulators on silicon, germanium and other cubic channels", "design": {"channel": "Ge", "host": "Mg", "guest": "Al", "share": 0.5, "nitrogen": 0}, "what": "one periodic stack of amorphous Al₂Mg₂O₅ and Ge(001), with two interfaces", "formula": "Al34Mg34Ge88O101", "method": "A stack is periodic, with two abrupt interfaces on Ge(001), and has no native oxide, interlayer, hydrogen or fixed charge. The insulator has just enough extra anions to take the electrons of the faces' cut bonds. The insulator was melted and quenched between the faces by the learned potential PET-MAD, with every mass set to 25 u, under restraints that keep the channel whole, its back bonds free of anions, the anions apart and the film unpolarised. Then r²SCAN relaxed it for up to about eight steps at one k-point, with the channel's inner planes held, and lined up the two sides by the potentials at their atoms. The insulator's edges are medians over 6 cells of the glass alone, which PET-MAD quenched and r²SCAN relaxed. They are from PBE0 with 1/ε∞ of exact exchange, in one snapshot of PET-MAD's zero-point and 300 K vibrations. The channel's edges are HSE06's at r²SCAN's lattice, with the valence edge raised as spin–orbit coupling raises r²SCAN's. The code is our DFT code, but for the channel's lattice and spin–orbit shift and the glass's ε∞, which are VASP's.", "check_against_measurements": {"summary": "This method failed its check, against internal photoemission from one group on 12 channels and photoemission from seven groups on silicon. Between channels, a change in the insulator's conduction edge over the channel's valence edge was 0.68 eV off (root mean square), where 0.5 was allowed and predicting no change gives 0.70. A change of insulator was 0.69 eV off for electrons, against 0.64, and 0.87 for holes, against 0.92. Without silica, both were about twice as far off as predicting no change. Against internal photoemission, the conduction edges of insulators other than silica lay 0.5 eV too low on silicon, on average, and 0.5 eV too high on germanium. Barriers for holes were 0.7 eV too high on average, and Al₂O₃'s and HfO₂'s on silicon 0.9 to 2.3 eV too high. Nine of the alloy channels weren't compared, SiGe among them. The channel's gap, which the barrier for electrons subtracts, is unchecked, as are the density, the permittivity and the bonds.", "properties": {}}, "caveats": ["The potential feels no long-range field, and it sets where the ions near the interface end up, and so the interface's dipole. Melting eight pairs again in r²SCAN moved their mean barriers by up to 0.7 eV, and the standard errors leave that out.", "A stack has a gap if r²SCAN gives it over 0.3 eV at its one k-point. The others are averaged in, and the mean is unsound if they are the majority.", "By our own rule, a cell is partly crystallised if its cations' strongest Bragg peak is over half a perfect crystal's. Glassy ones have 0.15 to 0.4 of it, and some lie between.", "The hybrid's gaps of these glasses can miss those of real films by about 2 eV either way. Silica's is 9.9 eV against a measured 8.9 (Afanas'ev and Stesmans, 2000)."], "against_photoemission": "This very pair wasn't compared. In the check's Al₂O₃ on Ge, the insulator's conduction edge over the channel's valence edge is 0.58 eV above one group's measured value, and the barrier for holes is 0.48 eV above what follows from that group's gap of the insulator. This design may miss by another amount.", "this_stack": {"electron_barrier_ev": 2.254, "hole_barrier_ev": 3.719, "r2scan_gap_at_one_k_point_ev": 0.655}, "mean_of_all_stacks": {"electron_barrier_ev": 2.517, "hole_barrier_ev": 3.456, "percent_with_a_gap": 90.0}, "partly_crystallised": false, "strongest_bragg_peak_of_the_cations": 0.156, "mean_atom_of_the_channel_faces": {"bonds_to_insulator_anions": 2.062, "bonds_to_insulator_cations": 0.312, "bonds_along_the_face": 0.0, "share_with_under_four_bonds": 0.0}, "largest_force_left_ev_angstrom": 0.119, "quench_ps": 13.8, "structure_from_learned_potential": {"lattice_angstrom": [[11.361, 0.0, 0.0], [0.0, 11.361, 0.0], [0.0, 0.0, 32.288]], "sites_fractional": [["Ge", 0.9955, 0.0111, 0.4167], ["Ge", 0.2031, 0.2061, 0.4411], ["Ge", 0.0064, 0.4877, 0.443], ["Ge", 0.2347, 0.7134, 0.4442], ["Ge", 0.5265, 0.0052, 0.4417], ["Ge", 0.7275, 0.2385, 0.4497], ["Ge", 0.4961, 0.5025, 0.4498], ["Ge", 0.7964, 0.7819, 0.4397], ["Ge", 0.1258, 0.365, 0.3954], ["Ge", 0.3762, 0.1205, 0.4022], ["Ge", 0.1341, 0.8626, 0.3957], ["Ge", 0.3776, 0.6136, 0.3987], ["Ge", 0.6234, 0.3786, 0.4016], ["Ge", 0.8566, 0.1455, 0.3858], ["Ge", 0.6297, 0.8647, 0.3968], ["Ge", 0.8828, 0.6193, 0.399], ["Ge", 0.0015, 0.2551, 0.3483], ["Ge", 0.2567, 0.9979, 0.3539], ["Ge", 0.0016, 0.7445, 0.3522], ["Ge", 0.2492, 0.4965, 0.353], ["Ge", 0.4986, 0.2521, 0.3557], ["Ge", 0.7439, 0.9948, 0.3498], ["Ge", 0.4974, 0.7453, 0.3539], ["Ge", 0.7489, 0.4989, 0.3551], ["Ge", 0.125, 0.125, 0.3079], ["Ge", 0.375, 0.375, 0.3079], ["Ge", 0.125, 0.625, 0.3079], ["Ge", 0.375, 0.875, 0.3079], ["Ge", 0.625, 0.125, 0.3079], ["Ge", 0.875, 0.375, 0.3079], ["Ge", 0.625, 0.625, 0.3079], ["Ge", 0.875, 0.875, 0.3079], ["Ge", 0.0, 0.0, 0.2639], ["Ge", 0.25, 0.25, 0.2639], ["Ge", 0.0, 0.5, 0.2639], ["Ge", 0.25, 0.75, 0.2639], ["Ge", 0.5, 0.0, 0.2639], ["Ge", 0.75, 0.25, 0.2639], ["Ge", 0.5, 0.5, 0.2639], ["Ge", 0.75, 0.75, 0.2639], ["Ge", 0.125, 0.375, 0.2199], ["Ge", 0.375, 0.125, 0.2199], ["Ge", 0.125, 0.875, 0.2199], ["Ge", 0.375, 0.625, 0.2199], ["Ge", 0.625, 0.375, 0.2199], ["Ge", 0.875, 0.125, 0.2199], ["Ge", 0.625, 0.875, 0.2199], ["Ge", 0.875, 0.625, 0.2199], ["Ge", 0.0, 0.25, 0.1759], ["Ge", 0.25, 0.0, 0.1759], ["Ge", 0.0, 0.75, 0.1759], ["Ge", 0.25, 0.5, 0.1759], ["Ge", 0.5, 0.25, 0.1759], ["Ge", 0.75, 0.0, 0.1759], ["Ge", 0.5, 0.75, 0.1759], ["Ge", 0.75, 0.5, 0.1759], ["Ge", 0.125, 0.125, 0.1319], ["Ge", 0.375, 0.375, 0.1319], ["Ge", 0.125, 0.625, 0.1319], ["Ge", 0.375, 0.875, 0.1319], ["Ge", 0.625, 0.125, 0.1319], ["Ge", 0.875, 0.375, 0.1319], ["Ge", 0.625, 0.625, 0.1319], ["Ge", 0.875, 0.875, 0.1319], ["Ge", 0.0025, 0.0021, 0.0855], ["Ge", 0.2573, 0.2481, 0.0873], ["Ge", 0.0002, 0.5025, 0.0866], ["Ge", 0.2533, 0.752, 0.0871], ["Ge", 0.5085, 0.9937, 0.0846], ["Ge", 0.7588, 0.2467, 0.0861], ["Ge", 0.5018, 0.5016, 0.0889], ["Ge", 0.7518, 0.7554, 0.0849], ["Ge", 0.1406, 0.3873, 0.0457], ["Ge", 0.3909, 0.1311, 0.0418], ["Ge", 0.1375, 0.8821, 0.0427], ["Ge", 0.3943, 0.6419, 0.0449], ["Ge", 0.6468, 0.3923, 0.0476], ["Ge", 0.8878, 0.1314, 0.0379], ["Ge", 0.6528, 0.8962, 0.0355], ["Ge", 0.8903, 0.6383, 0.0417], ["Ge", 0.0511, 0.2444, 0.9998], ["Ge", 0.2512, 0.021, 0.9975], ["Ge", 0.0125, 0.7693, 0.9951], ["Ge", 0.2738, 0.5081, 0.0024], ["Ge", 0.5031, 0.2937, 0.005], ["Ge", 0.7925, 0.0491, 0.9711], ["Ge", 0.548, 0.7327, 0.998], ["Ge", 0.7568, 0.523, 0.9979], ["O", 0.8785, 0.0077, 0.8915], ["O", 0.9523, 0.4078, 0.4859], ["O", 0.0892, 0.6008, 0.8772], ["O", 0.6525, 0.2527, 0.6617], ["O", 0.7484, 0.0524, 0.6954], ["Mg", 0.1805, 0.6883, 0.6484], ["Al", 0.8525, 0.5619, 0.6935], ["Mg", 0.6393, 0.0172, 0.649], ["O", 0.068, 0.5933, 0.6181], ["Al", 0.0259, 0.9971, 0.8797], ["Al", 0.5179, 0.5974, 0.6174], ["Al", 0.6794, 0.7867, 0.5958], ["O", 0.8174, 0.4582, 0.9556], ["O", 0.8055, 0.4508, 0.659], ["O", 0.5869, 0.1276, 0.7754], ["O", 0.2352, 0.1026, 0.6879], ["O", 0.9448, 0.1053, 0.7412], ["Al", 0.3893, 0.5495, 0.6817], ["Mg", 0.1055, 0.4487, 0.6645], ["O", 0.0097, 0.0773, 0.6028], ["Al", 0.6487, 0.2261, 0.9226], ["Al", 0.5805, 0.9635, 0.8914], ["O", 0.8617, 0.174, 0.4685], ["Al", 0.0184, 0.7356, 0.8617], ["O", 0.1555, 0.3487, 0.7097], ["O", 0.4086, 0.1889, 0.8479], ["O", 0.5712, 0.8361, 0.5579], ["O", 0.9103, 0.8598, 0.9708], ["Al", 0.144, 0.6435, 0.518], ["Mg", 0.3924, 0.8007, 0.8424], ["O", 0.4723, 0.9109, 0.7937], ["Mg", 0.5075, 0.8275, 0.6799], ["O", 0.87, 0.741, 0.872], ["Al", 0.5144, 0.3164, 0.664], ["O", 0.8797, 0.7904, 0.7376], ["Mg", 0.8388, 0.8542, 0.9166], ["Mg", 0.8036, 0.0177, 0.4858], ["O", 0.1748, 0.32, 0.8553], ["O", 0.832, 0.1887, 0.8143], ["O", 0.5534, 0.5924, 0.4904], ["O", 0.0157, 0.0149, 0.8231], ["Al", 0.5691, 0.9847, 0.5393], ["O", 0.1343, 0.1196, 0.9857], ["O", 0.7559, 0.5905, 0.7342], ["Mg", 0.2901, 0.2483, 0.7181], ["O", 0.9407, 0.3362, 0.8704], ["O", 0.3566, 0.8046, 0.7197], ["O", 0.2931, 0.0715, 0.6037], ["O", 0.4791, 0.004, 0.671], ["O", 0.8854, 0.9185, 0.4428], ["O", 0.7416, 0.9122, 0.7827], ["O", 0.4764, 0.3013, 0.7163], ["O", 0.3009, 0.7191, 0.8956], ["O", 0.0848, 0.1005, 0.452], ["Mg", 0.6511, 0.2167, 0.5485], ["O", 0.25, 0.9176, 0.8306], ["O", 0.3262, 0.2684, 0.775], ["O", 0.66, 0.6301, 0.6026], ["Mg", 0.281, 0.5657, 0.7833], ["Mg", 0.0577, 0.456, 0.8439], ["O", 0.3004, 0.9912, 0.9477], ["O", 0.9246, 0.9672, 0.5285], ["Al", 0.4534, 0.7845, 0.7613], ["Mg", 0.4889, 0.5524, 0.8356], ["O", 0.1092, 0.1218, 0.8875], ["O", 0.9025, 0.2257, 0.5562], ["O", 0.9879, 0.5087, 0.714], ["Al", 0.8874, 0.2293, 0.7648], ["O", 0.4557, 0.5142, 0.8958], ["O", 0.5082, 0.1182, 0.5616], ["O", 0.7135, 0.0531, 0.5364], ["Mg", 0.7469, 0.4829, 0.6043], ["O", 0.7842, 0.2014, 0.948], ["O", 0.7828, 0.0462, 0.6136], ["Al", 0.4394, 0.392, 0.7632], ["O", 0.9053, 0.2202, 0.6537], ["Mg", 0.0346, 0.2056, 0.8359], ["Al", 0.7097, 0.5219, 0.782], ["O", 0.6741, 0.8527, 0.9047], ["O", 0.076, 0.354, 0.6089], ["Mg", 0.5305, 0.4522, 0.5339], ["Al", 0.8685, 0.062, 0.6589], ["O", 0.6862, 0.3112, 0.4961], ["O", 0.5471, 0.3074, 0.952], ["O", 0.6801, 0.2851, 0.8724], ["O", 0.7939, 0.773, 0.4936], ["O", 0.0147, 0.3059, 0.782], ["O", 0.8947, 0.5024, 0.5707], ["Al", 0.4485, 0.663, 0.9091], ["Mg", 0.2576, 0.8894, 0.9007], ["O", 0.2776, 0.7151, 0.4994], ["O", 0.3891, 0.4001, 0.9952], ["O", 0.1498, 0.9331, 0.7486], ["Mg", 0.6998, 0.7284, 0.8618], ["Al", 0.8075, 0.323, 0.8432], ["O", 0.5273, 0.7068, 0.8643], ["O", 0.4385, 0.5759, 0.5705], ["Mg", 0.0247, 0.6668, 0.7605], ["Al", 0.3135, 0.3032, 0.8287], ["O", 0.0852, 0.858, 0.8894], ["Mg", 0.4746, 0.712, 0.5269], ["Mg", 0.8192, 0.3897, 0.5289], ["Al", 0.6082, 0.9843, 0.7925], ["O", 0.4978, 0.95, 0.4915], ["O", 0.3649, 0.445, 0.815], ["O", 0.8865, 0.6874, 0.6618], ["Al", 0.7297, 0.7504, 0.758], ["O", 0.0556, 0.7662, 0.8085], ["Al", 0.792, 0.3061, 0.6768], ["Mg", 0.8197, 0.0203, 0.8348], ["Mg", 0.9214, 0.6699, 0.6021], ["O", 0.2057, 0.8604, 0.6532], ["O", 0.4264, 0.9497, 0.8791], ["O", 0.0269, 0.7226, 0.5375], ["O", 0.6398, 0.0266, 0.8445], ["O", 0.4158, 0.4107, 0.4842], ["Al", 0.8646, 0.0589, 0.5676], ["O", 0.2538, 0.5174, 0.9474], ["O", 0.0999, 0.7328, 0.7059], ["O", 0.5721, 0.4506, 0.7853], ["Mg", 0.3943, 0.1114, 0.9131], ["Mg", 0.396, 0.3982, 0.9319], ["Al", 0.1843, 0.6344, 0.9195], ["Al", 0.3858, 0.1869, 0.5855], ["O", 0.4612, 0.7459, 0.9544], ["Al", 0.9583, 0.7966, 0.6907], ["Mg", 0.1481, 0.9956, 0.6227], ["O", 0.3066, 0.2544, 0.9249], ["Al", 0.119, 0.9084, 0.8026], ["O", 0.9687, 0.9496, 0.6775], ["O", 0.4133, 0.2244, 0.6392], ["O", 0.6461, 0.6215, 0.9792], ["O", 0.568, 0.0952, 0.9202], ["O", 0.8263, 0.7916, 0.5781], ["O", 0.1178, 0.6002, 0.4637], ["Mg", 0.5816, 0.1933, 0.8329], ["Mg", 0.3752, 0.0301, 0.8255], ["O", 0.6559, 0.0932, 0.4516], ["Mg", 0.8944, 0.3321, 0.9296], ["O", 0.4465, 0.6766, 0.6563], ["Mg", 0.2749, 0.3789, 0.5156], ["Mg", 0.6369, 0.1847, 0.7234], ["Mg", 0.3125, 0.4705, 0.5957], ["O", 0.5892, 0.7808, 0.7345], ["Mg", 0.0013, 0.2289, 0.4967], ["Al", 0.357, 0.0792, 0.6553], ["O", 0.1714, 0.5087, 0.5459], ["Al", 0.9839, 0.2305, 0.6054], ["O", 0.6614, 0.3827, 0.5677], ["O", 0.1089, 0.6998, 0.9607], ["O", 0.0547, 0.3031, 0.9475], ["O", 0.3552, 0.327, 0.5652], ["Mg", 0.8429, 0.9695, 0.7381], ["Al", 0.0711, 0.4136, 0.7487], ["Al", 0.1625, 0.2509, 0.9097], ["O", 0.2608, 0.5301, 0.6513], ["O", 0.1746, 0.2668, 0.491], ["O", 0.6407, 0.8495, 0.6416], ["O", 0.3705, 0.5093, 0.7325], ["Al", 0.2146, 0.8477, 0.709], ["O", 0.1136, 0.526, 0.7842], ["O", 0.7845, 0.2906, 0.7303], ["Mg", 0.0889, 0.0643, 0.7172], ["O", 0.7006, 0.6672, 0.8038], ["Al", 0.9012, 0.814, 0.5313], ["Al", 0.0465, 0.4836, 0.5807], ["O", 0.3924, 0.6853, 0.7964], ["O", 0.8103, 0.439, 0.8089], ["O", 0.4907, 0.4628, 0.6473]]}, "structure_after_r2scan": {"lattice_angstrom": [[11.361, 0.0, 0.0], [0.0, 11.361, 0.0], [0.0, 0.0, 32.288]], "sites_fractional": [["Ge", 0.9879, 0.0101, 0.416], ["Ge", 0.2022, 0.211, 0.4372], ["Ge", 0.9983, 0.4877, 0.4413], ["Ge", 0.2239, 0.71, 0.4466], ["Ge", 0.5198, 0.0062, 0.441], ["Ge", 0.7172, 0.2375, 0.4534], ["Ge", 0.4844, 0.4996, 0.4511], ["Ge", 0.7893, 0.7884, 0.4394], ["Ge", 0.1186, 0.3666, 0.3931], ["Ge", 0.3743, 0.1203, 0.4009], ["Ge", 0.1289, 0.8623, 0.3967], ["Ge", 0.3703, 0.6149, 0.4001], ["Ge", 0.6195, 0.379, 0.4045], ["Ge", 0.8499, 0.147, 0.3869], ["Ge", 0.6256, 0.8692, 0.3961], ["Ge", 0.8755, 0.6231, 0.3993], ["Ge", 0.9961, 0.249, 0.3474], ["Ge", 0.2535, 0.9954, 0.3536], ["Ge", 0.0002, 0.743, 0.3522], ["Ge", 0.2473, 0.497, 0.3522], ["Ge", 0.4991, 0.2534, 0.3555], ["Ge", 0.744, 0.9958, 0.3493], ["Ge", 0.4957, 0.7446, 0.3537], ["Ge", 0.7451, 0.4974, 0.3552], ["Ge", 0.125, 0.125, 0.3079], ["Ge", 0.375, 0.375, 0.3079], ["Ge", 0.125, 0.625, 0.3079], ["Ge", 0.375, 0.875, 0.3079], ["Ge", 0.625, 0.125, 0.3079], ["Ge", 0.875, 0.375, 0.3079], ["Ge", 0.625, 0.625, 0.3079], ["Ge", 0.875, 0.875, 0.3079], ["Ge", 0.0, 0.0, 0.2639], ["Ge", 0.25, 0.25, 0.2639], ["Ge", 0.0, 0.5, 0.2639], ["Ge", 0.25, 0.75, 0.2639], ["Ge", 0.5, 0.0, 0.2639], ["Ge", 0.75, 0.25, 0.2639], ["Ge", 0.5, 0.5, 0.2639], ["Ge", 0.75, 0.75, 0.2639], ["Ge", 0.125, 0.375, 0.2199], ["Ge", 0.375, 0.125, 0.2199], ["Ge", 0.125, 0.875, 0.2199], ["Ge", 0.375, 0.625, 0.2199], ["Ge", 0.625, 0.375, 0.2199], ["Ge", 0.875, 0.125, 0.2199], ["Ge", 0.625, 0.875, 0.2199], ["Ge", 0.875, 0.625, 0.2199], ["Ge", 0.0, 0.25, 0.1759], ["Ge", 0.25, 0.0, 0.1759], ["Ge", 0.0, 0.75, 0.1759], ["Ge", 0.25, 0.5, 0.1759], ["Ge", 0.5, 0.25, 0.1759], ["Ge", 0.75, 0.0, 0.1759], ["Ge", 0.5, 0.75, 0.1759], ["Ge", 0.75, 0.5, 0.1759], ["Ge", 0.125, 0.125, 0.1319], ["Ge", 0.375, 0.375, 0.1319], ["Ge", 0.125, 0.625, 0.1319], ["Ge", 0.375, 0.875, 0.1319], ["Ge", 0.625, 0.125, 0.1319], ["Ge", 0.875, 0.375, 0.1319], ["Ge", 0.625, 0.625, 0.1319], ["Ge", 0.875, 0.875, 0.1319], ["Ge", 0.0031, 0.0018, 0.0881], ["Ge", 0.2527, 0.2493, 0.0881], ["Ge", 0.9965, 0.5055, 0.0871], ["Ge", 0.25, 0.7517, 0.0879], ["Ge", 0.5029, 0.9985, 0.0846], ["Ge", 0.7523, 0.2488, 0.0884], ["Ge", 0.4978, 0.5024, 0.0902], ["Ge", 0.7477, 0.7555, 0.0854], ["Ge", 0.1335, 0.3862, 0.0465], ["Ge", 0.379, 0.129, 0.0416], ["Ge", 0.1291, 0.8795, 0.0436], ["Ge", 0.3865, 0.6366, 0.0458], ["Ge", 0.6338, 0.386, 0.0491], ["Ge", 0.89, 0.1385, 0.0444], ["Ge", 0.6331, 0.8845, 0.0351], ["Ge", 0.8757, 0.6332, 0.0413], ["Ge", 0.0419, 0.2424, 0.0021], ["Ge", 0.238, 0.0164, 0.9992], ["Ge", 0.9866, 0.779, 0.9986], ["Ge", 0.2673, 0.5028, 0.0043], ["Ge", 0.4897, 0.2889, 0.0071], ["Ge", 0.7854, 0.015, 0.996], ["Ge", 0.5354, 0.7174, 0.9968], ["Ge", 0.7438, 0.5078, 0.0003], ["O", 0.851, 0.0001, 0.8905], ["O", 0.9427, 0.4039, 0.4834], ["O", 0.0581, 0.5921, 0.8804], ["O", 0.6175, 0.2396, 0.665], ["O", 0.71, 0.0373, 0.6982], ["Mg", 0.1451, 0.6773, 0.6492], ["Al", 0.8165, 0.5479, 0.6959], ["Mg", 0.6036, 0.0008, 0.6506], ["O", 0.0311, 0.5848, 0.6196], ["Al", 0.9979, 0.9894, 0.8794], ["Al", 0.4886, 0.5818, 0.6183], ["Al", 0.6469, 0.7738, 0.5956], ["O", 0.8018, 0.4222, 0.9621], ["O", 0.7705, 0.4376, 0.6612], ["O", 0.552, 0.1119, 0.779], ["O", 0.2002, 0.0912, 0.6888], ["O", 0.9089, 0.0895, 0.7445], ["Al", 0.3549, 0.5371, 0.6828], ["Mg", 0.0708, 0.4378, 0.6671], ["O", 0.9744, 0.0707, 0.6086], ["Al", 0.6319, 0.1821, 0.9302], ["Al", 0.5468, 0.9418, 0.8936], ["O", 0.8456, 0.1784, 0.4789], ["Al", 0.988, 0.7263, 0.8631], ["O", 0.1218, 0.338, 0.713], ["O", 0.3865, 0.1817, 0.8516], ["O", 0.5409, 0.8256, 0.5572], ["O", 0.8781, 0.8879, 0.975], ["Al", 0.122, 0.6374, 0.5194], ["Mg", 0.3595, 0.7938, 0.8422], ["O", 0.44, 0.8962, 0.7946], ["Mg", 0.4735, 0.8124, 0.6804], ["O", 0.8399, 0.7317, 0.8747], ["Al", 0.4793, 0.3015, 0.6653], ["O", 0.8459, 0.7712, 0.7406], ["Mg", 0.8114, 0.8525, 0.9169], ["Mg", 0.7894, 0.0152, 0.489], ["O", 0.1507, 0.3085, 0.8575], ["O", 0.789, 0.1763, 0.8155], ["O", 0.5359, 0.5877, 0.4931], ["O", 0.9903, 0.0094, 0.8236], ["Al", 0.5428, 0.9754, 0.539], ["O", 0.1138, 0.1089, 0.9929], ["O", 0.7218, 0.5727, 0.7376], ["Mg", 0.2547, 0.2341, 0.7204], ["O", 0.919, 0.3151, 0.8725], ["O", 0.3206, 0.7876, 0.7208], ["O", 0.2624, 0.0557, 0.6043], ["O", 0.4431, 0.9889, 0.6733], ["O", 0.8812, 0.9224, 0.4455], ["O", 0.7098, 0.8962, 0.7849], ["O", 0.4388, 0.2868, 0.7177], ["O", 0.2687, 0.7131, 0.8985], ["O", 0.0784, 0.1084, 0.4483], ["Mg", 0.6249, 0.2074, 0.5519], ["O", 0.2193, 0.9122, 0.8312], ["O", 0.295, 0.2488, 0.7781], ["O", 0.6312, 0.6156, 0.6037], ["Mg", 0.2478, 0.553, 0.7832], ["Mg", 0.0308, 0.4454, 0.8469], ["O", 0.2739, 0.982, 0.9487], ["O", 0.8996, 0.9613, 0.5345], ["Al", 0.4194, 0.7706, 0.7617], ["Mg", 0.4573, 0.5464, 0.8345], ["O", 0.0889, 0.1076, 0.8896], ["O", 0.8492, 0.2198, 0.5667], ["O", 0.9521, 0.497, 0.7169], ["Al", 0.8509, 0.2143, 0.7668], ["O", 0.4279, 0.5041, 0.8959], ["O", 0.4785, 0.1055, 0.5624], ["O", 0.6862, 0.0434, 0.5381], ["Mg", 0.7157, 0.4637, 0.6049], ["O", 0.7567, 0.1357, 0.9599], ["O", 0.7472, 0.0303, 0.6167], ["Al", 0.4073, 0.3778, 0.7641], ["O", 0.87, 0.2073, 0.6599], ["Mg", 0.0148, 0.1934, 0.8357], ["Al", 0.6771, 0.5046, 0.7854], ["O", 0.6455, 0.8376, 0.9101], ["O", 0.0392, 0.3453, 0.6122], ["Mg", 0.5133, 0.4455, 0.534], ["Al", 0.8315, 0.0491, 0.6616], ["O", 0.6627, 0.3086, 0.4993], ["O", 0.5374, 0.2841, 0.9549], ["O", 0.672, 0.2524, 0.8828], ["O", 0.7736, 0.7802, 0.493], ["O", 0.977, 0.2938, 0.7844], ["O", 0.8646, 0.4874, 0.5712], ["Al", 0.4147, 0.6525, 0.9092], ["Mg", 0.2259, 0.8854, 0.9003], ["O", 0.2604, 0.7086, 0.5025], ["O", 0.384, 0.4003, 0.9929], ["O", 0.1172, 0.9226, 0.7492], ["Mg", 0.6693, 0.7168, 0.864], ["Al", 0.7822, 0.305, 0.8475], ["O", 0.494, 0.7024, 0.8657], ["O", 0.4085, 0.5623, 0.5715], ["Mg", 0.9904, 0.6554, 0.7624], ["Al", 0.2887, 0.2919, 0.8305], ["O", 0.0533, 0.8497, 0.8905], ["Mg", 0.4425, 0.6989, 0.5283], ["Mg", 0.8068, 0.366, 0.5293], ["Al", 0.5763, 0.9678, 0.7947], ["O", 0.4789, 0.9509, 0.4894], ["O", 0.3328, 0.4339, 0.8155], ["O", 0.8483, 0.6735, 0.6645], ["Al", 0.6948, 0.7322, 0.7601], ["O", 0.0255, 0.7574, 0.8102], ["Al", 0.7548, 0.2945, 0.6804], ["Mg", 0.7888, 0.0073, 0.8347], ["Mg", 0.8795, 0.6523, 0.6049], ["O", 0.1681, 0.8498, 0.6543], ["O", 0.394, 0.9388, 0.8794], ["O", 0.0036, 0.7175, 0.5367], ["O", 0.6093, 0.0059, 0.8474], ["O", 0.3998, 0.4071, 0.4845], ["Al", 0.8297, 0.0527, 0.5715], ["O", 0.2252, 0.5229, 0.9523], ["O", 0.0655, 0.7201, 0.7079], ["O", 0.5398, 0.4333, 0.7872], ["Mg", 0.3674, 0.0992, 0.9133], ["Mg", 0.3879, 0.3782, 0.9311], ["Al", 0.1506, 0.6327, 0.9227], ["Al", 0.3544, 0.172, 0.5858], ["O", 0.4394, 0.7265, 0.9558], ["Al", 0.9225, 0.781, 0.693], ["Mg", 0.1159, 0.9852, 0.622], ["O", 0.2826, 0.2438, 0.9283], ["Al", 0.0891, 0.8997, 0.8028], ["O", 0.9274, 0.9344, 0.6817], ["O", 0.3817, 0.2084, 0.6398], ["O", 0.6414, 0.6123, 0.9795], ["O", 0.5346, 0.0673, 0.9253], ["O", 0.7949, 0.7765, 0.5784], ["O", 0.107, 0.5969, 0.4643], ["Mg", 0.5636, 0.1773, 0.8366], ["Mg", 0.3473, 0.025, 0.8243], ["O", 0.65, 0.0909, 0.4528], ["Mg", 0.8703, 0.3, 0.931], ["O", 0.4167, 0.6609, 0.6574], ["Mg", 0.2584, 0.3803, 0.5166], ["Mg", 0.5995, 0.1678, 0.7258], ["Mg", 0.2888, 0.4525, 0.5994], ["O", 0.5559, 0.7646, 0.7359], ["Mg", 0.0017, 0.2327, 0.4859], ["Al", 0.323, 0.0656, 0.6562], ["O", 0.1428, 0.5017, 0.5477], ["Al", 0.9442, 0.223, 0.6112], ["O", 0.617, 0.3675, 0.5732], ["O", 0.0645, 0.7086, 0.9598], ["O", 0.0332, 0.2873, 0.9488], ["O", 0.3168, 0.3113, 0.5668], ["Mg", 0.8082, 0.9528, 0.7389], ["Al", 0.0347, 0.4017, 0.7512], ["Al", 0.1404, 0.2393, 0.9102], ["O", 0.2251, 0.519, 0.6534], ["O", 0.1708, 0.2692, 0.487], ["O", 0.6038, 0.8342, 0.6414], ["O", 0.339, 0.4962, 0.7339], ["Al", 0.1799, 0.8353, 0.7098], ["O", 0.0792, 0.5131, 0.7872], ["O", 0.7469, 0.2792, 0.734], ["Mg", 0.0506, 0.0511, 0.7172], ["O", 0.6638, 0.6511, 0.8066], ["Al", 0.877, 0.8081, 0.5336], ["Al", 0.0175, 0.4745, 0.5822], ["O", 0.3582, 0.6732, 0.7979], ["O", 0.7711, 0.4281, 0.8174], ["O", 0.4509, 0.4468, 0.6479]]}, "definitions": "The barrier for holes is the channel's valence edge less the insulator's, and that for electrons is the insulator's conduction edge less the channel's. By our own rule, the glass's valence edge passes over one filled level for every 20 anions, which in oxides usually puts it 0.2 to 0.7 eV under the highest, and with nitrogen can put it further. Its conduction edge passes over up to as many empty levels that are spread over fewer than ten atoms.", "run_times": ["r²SCAN and HSE06 on the channel's crystal in our DFT code (8 atoms): 44 s on 16 vCPUs (Intel Xeon).", "melt, quench and vibrations of the glass with PET-MAD, 6 runs (126 atoms): 1,269 to 2,663 s each on 4 vCPUs (AMD EPYC, Intel Xeon).", "r²SCAN relaxation of the glass in our DFT code, 6 runs (126 atoms): 90 to 244 s each on 16 vCPUs (AMD EPYC, Intel Xeon).", "levels of the glass in our DFT code, once with HSE06 and twice with dielectric-dependent PBE0, 6 runs (126 atoms): 185 to 324 s each on 16 vCPUs (AMD EPYC).", "melt and quench of the insulator on the channel with PET-MAD, 10 runs (257 atoms): 629 to 1,171 s each on 16 vCPUs (AMD EPYC, Intel Xeon).", "r²SCAN relaxation of the stack in our DFT code, 10 runs (257 atoms): 228 to 508 s each on 16 vCPUs (AMD EPYC, Intel Xeon)."]}